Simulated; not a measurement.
{"formula": "V2Zn3", "space_group": "I4/mmm", "property": "Bader charges", "method": {"name": "r²SCAN, with Bader's analysis of the density", "program": "our DFT code", "known_error": "In our tests on over 100 crystals, our DFT code's and VASP's mean charges of an element differed by 0.01 e in the median, and by about 0.3 e at most, in perchlorates, where our DFT code's match a calculation with all the electrons."}, "notes": ["Sites are numbered by element in the order of the structure's list, and are given only where an element's atoms differ by 0.05 e or more.", "A Bader charge is not an oxidation state: in a salt it's usually smaller, and in an alloy it also counts how the atoms share the space.", "Our own script averages the atoms' charges, and gives any maximum of the density on a bond between two like atoms of a non-metal or metalloid to those atoms.", "Electrons between the atoms, as in an electride, count as an atom's unless the density has a maximum there.", "The remaining notes are on the crystal's structure and ground state.", "r²SCAN can give a metal moments that are too large, or that the real one lacks, and can choose the wrong order.", "r²SCAN's large moments on V made several metals' volumes over 5% too large in our tests."], "caution": "The crystal's structure or ground state is in some doubt; see the notes after the results.", "structure": {"cell": {"a": 2.62, "c": 20.166}, "sites": [["V", "4e", 0, 0, 0.3991], ["Zn", "2a", 0, 0, 0], ["Zn", "4e", 0, 0, 0.2005]], "relaxed_in": "r²SCAN", "starting_structure": "a calculated one from the Alexandria database"}, "values": {"mean_charges_e": {"V": 0.6, "Zn": -0.4}, "charges_of_unlike_sites_e": {"Zn1": -0.59, "Zn2": -0.31}, "mean_basin_volumes_Å3": {"V": 12.3, "Zn": 14.9}}, "ground_state": {"method": "r²SCAN", "program": "our DFT code", "energy_above_hull_meV_per_atom": 0, "magnetic_order": "antiferromagnetic"}, "notes_on_the_results": {"notes": ["The remaining notes are on the crystal's structure and ground state.", "In its magnetic order, a distortion strains the crystal by up to 0.5%, which is averaged out in the structure that is given."]}, "run_times": {"this_property": ["Our DFT code, r²SCAN single point with Bader charges (10 atoms, 630 k-points, spin-polarised): 45 s on 16 vCPUs (AMD EPYC)."]}}